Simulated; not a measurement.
{"formula": "C13H17BrCl2N2OPtS", "space_group": "P-1", "property": "electric field gradients and quadrupole couplings", "method": {"name": "r²SCAN+rVV10", "program": "dft", "known_error": "In our tests on 74 crystals, 83 quadrupole couplings of various elements lay typically 10% from the measured ones, and within 25% four times in five, though small ones can be far off."}, "notes": ["The gradients are for atoms at rest. Vzz is the tensor's principal value of largest size. A coupling is the size of eQVzz/h, for the isotope's tabulated quadrupole moment Q (Stone, IAEA, INDC(NDS)-0833, 2021). A site's number counts its element's sites in the structure's order.", "Spin–orbit coupling is left out, which can move the gradients at and beside Pt. In our tests it moved some heavy elements' by next to nothing, and Bi's in Bi₂Se₃ by over half.", "Our tests had no ²H, and no ¹⁴N in a molecule. Where water or a CH₃, NH₃ or NH₄ group turns, a measured coupling is an average, and can be far smaller.", "The remaining notes are on the crystal's structure and ground state.", "In a crystal of molecules, the gap in r²SCAN+rVV10 was typically 35 to 45% narrower than by G₀W₀ in our tests."], "values": {"sites": {"N1": {"Vzz_1e21_V_per_m2": -5.32, "asymmetry": 0.1, "isotope": "14N", "quadrupole_coupling_size_MHz": 2.63, "highest_NQR_line_MHz": 2.04}, "N2": {"Vzz_1e21_V_per_m2": -4.95, "asymmetry": 0.02, "isotope": "14N", "quadrupole_coupling_size_MHz": 2.45, "highest_NQR_line_MHz": 1.85}, "H1": {"Vzz_1e21_V_per_m2": 2.78, "asymmetry": 0.04, "isotope": "2H", "quadrupole_coupling_size_MHz": 0.192, "highest_NQR_line_MHz": 0.146}, "H2": {"Vzz_1e21_V_per_m2": 3.0, "asymmetry": 0.09, "isotope": "2H", "quadrupole_coupling_size_MHz": 0.207, "highest_NQR_line_MHz": 0.16}, "H3": {"Vzz_1e21_V_per_m2": 2.75, "asymmetry": 0.03, "isotope": "2H", "quadrupole_coupling_size_MHz": 0.19, "highest_NQR_line_MHz": 0.144}, "H4": {"Vzz_1e21_V_per_m2": 2.69, "asymmetry": 0.03, "isotope": "2H", "quadrupole_coupling_size_MHz": 0.186, "highest_NQR_line_MHz": 0.141}, "H5": {"Vzz_1e21_V_per_m2": 2.66, "asymmetry": 0.06, "isotope": "2H", "quadrupole_coupling_size_MHz": 0.184, "highest_NQR_line_MHz": 0.141}, "H6": {"Vzz_1e21_V_per_m2": 2.57, "asymmetry": 0.04, "isotope": "2H", "quadrupole_coupling_size_MHz": 0.178, "highest_NQR_line_MHz": 0.135}, "H7": {"Vzz_1e21_V_per_m2": 2.87, "asymmetry": 0.06, "isotope": "2H", "quadrupole_coupling_size_MHz": 0.198, "highest_NQR_line_MHz": 0.152}, "H8": {"Vzz_1e21_V_per_m2": 2.92, "asymmetry": 0.1, "isotope": "2H", "quadrupole_coupling_size_MHz": 0.202, "highest_NQR_line_MHz": 0.156}, "H9": {"Vzz_1e21_V_per_m2": 2.83, "asymmetry": 0.07, "isotope": "2H", "quadrupole_coupling_size_MHz": 0.196, "highest_NQR_line_MHz": 0.15}, "H10": {"Vzz_1e21_V_per_m2": 2.7, "asymmetry": 0.06, "isotope": "2H", "quadrupole_coupling_size_MHz": 0.187, "highest_NQR_line_MHz": 0.143}, "H11": {"Vzz_1e21_V_per_m2": 2.74, "asymmetry": 0.05, "isotope": "2H", "quadrupole_coupling_size_MHz": 0.19, "highest_NQR_line_MHz": 0.145}, "H12": {"Vzz_1e21_V_per_m2": 2.69, "asymmetry": 0.04, "isotope": "2H", "quadrupole_coupling_size_MHz": 0.186, "highest_NQR_line_MHz": 0.141}, "H13": {"Vzz_1e21_V_per_m2": 2.78, "asymmetry": 0.08, "isotope": "2H", "quadrupole_coupling_size_MHz": 0.192, "highest_NQR_line_MHz": 0.148}, "H14": {"Vzz_1e21_V_per_m2": 2.82, "asymmetry": 0.08, "isotope": "2H", "quadrupole_coupling_size_MHz": 0.195, "highest_NQR_line_MHz": 0.15}, "H15": {"Vzz_1e21_V_per_m2": 2.85, "asymmetry": 0.06, "isotope": "2H", "quadrupole_coupling_size_MHz": 0.197, "highest_NQR_line_MHz": 0.151}, "H16": {"Vzz_1e21_V_per_m2": 2.9, "asymmetry": 0.05, "isotope": "2H", "quadrupole_coupling_size_MHz": 0.2, "highest_NQR_line_MHz": 0.153}, "H17": {"Vzz_1e21_V_per_m2": 2.73, "asymmetry": 0.08, "isotope": "2H", "quadrupole_coupling_size_MHz": 0.189, "highest_NQR_line_MHz": 0.145}, "Pt": {"Vzz_1e21_V_per_m2": null}, "C1": {"Vzz_1e21_V_per_m2": 2.45, "asymmetry": 0.01}, "C2": {"Vzz_1e21_V_per_m2": 1.83, "asymmetry": 0.52}, "C3": {"Vzz_1e21_V_per_m2": -3.44, "asymmetry": 0.75}, "C4": {"Vzz_1e21_V_per_m2": -2.35, "asymmetry": 0.63}, "C5": {"Vzz_1e21_V_per_m2": 3.58, "asymmetry": 0.38}, "C6": {"Vzz_1e21_V_per_m2": 2.64, "asymmetry": 0.32}, "C7": {"Vzz_1e21_V_per_m2": 2.9, "asymmetry": 0.24}, "C8": {"Vzz_1e21_V_per_m2": -2.51, "asymmetry": 0.43}, "C9": {"Vzz_1e21_V_per_m2": 2.69, "asymmetry": 0.14}, "C10": {"Vzz_1e21_V_per_m2": -2.5, "asymmetry": 0.2}, "C11": {"Vzz_1e21_V_per_m2": 3.46, "asymmetry": 0.12}, "C12": {"Vzz_1e21_V_per_m2": 3.04, "asymmetry": 0.06}, "C13": {"Vzz_1e21_V_per_m2": 3.81, "asymmetry": 0.06}, "O": {"Vzz_1e21_V_per_m2": 15.2, "asymmetry": 0.09, "isotope": "17O", "quadrupole_coupling_size_MHz": 9.41, "highest_NQR_line_MHz": 2.82}, "S": {"Vzz_1e21_V_per_m2": -8.17, "asymmetry": 0.6, "isotope": "33S", "quadrupole_coupling_size_MHz": 13.7, "highest_NQR_line_MHz": 7.25}, "Br": {"Vzz_1e21_V_per_m2": 72.7, "asymmetry": 0.08, "isotope": "79Br", "quadrupole_coupling_size_MHz": 542, "highest_NQR_line_MHz": 271}, "Cl1": {"Vzz_1e21_V_per_m2": 19.4, "asymmetry": 0.18, "Vzz_axis": "along its bonds to H and Pt", "isotope": "35Cl", "quadrupole_coupling_size_MHz": 38.3, "highest_NQR_line_MHz": 19.3}, "Cl2": {"Vzz_1e21_V_per_m2": 17.3, "asymmetry": 0.22, "Vzz_axis": "towards a neighbouring Pt", "isotope": "35Cl", "quadrupole_coupling_size_MHz": 34.2, "highest_NQR_line_MHz": 17.2}}}, "structure": {"cell": {"a": 7.706, "b": 9.982, "c": 11.001, "alpha": 91.66, "beta": 97.91, "gamma": 98.62}, "sites": [["N", "2i", 0.1791, 0.0073, 0.3076], ["N", "2i", 0.2855, 0.0741, 0.4941], ["H", "2i", 0.0716, 0.6876, 0.7626], ["H", "2i", 0.0574, 0.8055, 0.3423], ["H", "2i", 0.062, 0.462, 0.1939], ["H", "2i", 0.089, 0.526, 0.6959], ["H", "2i", 0.1348, 0.1067, 0.1467], ["H", "2i", 0.1455, 0.6059, 0.4683], ["H", "2i", 0.1737, 0.4156, 0.9916], ["H", "2i", 0.1972, 0.8914, 0.5816], ["H", "2i", 0.1853, 0.9421, 0.8529], ["H", "2i", 0.2621, 0.9756, 0.138], ["H", "2i", 0.3058, 0.6142, 0.3616], ["H", "2i", 0.3611, 0.5608, 0.515], ["H", "2i", 0.2723, 0.179, 0.6594], ["H", "2i", 0.4377, 0.2515, 0.5738], ["H", "2i", 0.4577, 0.3299, 1.004], ["H", "2i", 0.4648, 0.0919, 0.931], ["H", "2i", 0.5341, 0.8978, 0.3443], ["Pt", "2i", 0.3712, 0.29, 0.3154], ["C", "2i", 0.0005, 0.4128, 0.2679], ["C", "2i", 0.0193, 0.0918, 0.8767], ["C", "2i", 0.0201, 0.2259, 0.9166], ["C", "2i", 0.1343, 0.9002, 0.3796], ["C", "2i", 0.1461, 0.0034, 0.173], ["C", "2i", 0.1763, 0.3119, 0.9612], ["C", "2i", 0.1828, 0.0463, 0.8826], ["C", "2i", 0.2005, 0.9427, 0.4971], ["C", "2i", 0.2553, 0.5625, 0.4383], ["C", "2i", 0.272, 0.1149, 0.3777], ["C", "2i", 0.3369, 0.2634, 0.9664], ["C", "2i", 0.3402, 0.1305, 0.9267], ["C", "2i", 0.371, 0.1568, 0.6029], ["O", "2i", 0.0876, 0.326, 0.4891], ["S", "2i", 0.1715, 0.3916, 0.389], ["Br", "2i", 0.1976, 0.7027, 0.0912], ["Cl", "2i", 0.4226, 0.8257, 0.7627], ["Cl", "2i", 0.5038, 0.4915, 0.2343]], "relaxed_in": "r²SCAN+rVV10", "starting_structure": "a measured one from the Crystallography Open Database"}, "ground_state": {"method": "r²SCAN+rVV10", "program": "dft", "energy_above_hull_meV_per_atom": 239, "magnetic_order": "none"}, "notes_on_the_results": {"notes": ["In 10²¹ V/m², Vzz comes out as −20.9 (asymmetry 0.79) at Pt. That isn't given as a value, since it's what is left of large parts that cancel, on which our codes have disagreed.", "By Löwdin's projections, Cl1's p orbital along the axis of Vzz holds 1.64 electrons, and the two across it 1.96 each on average; Cl2's p orbital along the axis of Vzz holds 1.68 electrons, and the two across it 1.95 each on average. These counts move charge from anions to cations, so they compare only between sites with like neighbours, and to about 0.03 electron. In our tests such counts followed large changes of a gradient, but not always those of about 10%.", "The remaining notes are on the crystal's structure and ground state.", "Its volume ends 5% smaller than in the measured structure from which it began. The calculation leaves out thermal and zero-point expansion."]}, "run_times": {"this_property": ["r²SCAN+rVV10 single point with electric field gradients (76 atoms, 60 k-points): 34 s on 16 vCPUs (AMD EPYC).", "r²SCAN+rVV10 single point (76 atoms, 60 k-points): 45 s on 16 vCPUs (AMD EPYC).", "Together these used 21 vCPU-minutes."]}}